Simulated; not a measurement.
{"formula": "Ir2AuGa2", "space_group": "P4/mbm", "property": "Bader charges", "method": {"name": "r²SCAN, with Bader's analysis of the density", "program": "our DFT code", "known_error": "In our tests on over 100 crystals, our DFT code's and VASP's mean charges of an element differed by 0.01 e in the median, and by about 0.3 e at most, in perchlorates, where our DFT code's match a calculation with all the electrons."}, "notes": ["A Bader charge is not an oxidation state: in a salt it's usually smaller, and in an alloy it also counts how the atoms share the space.", "Our own script averages the atoms' charges, and gives any maximum of the density on a bond between two like atoms of a non-metal or metalloid to those atoms.", "Electrons between the atoms, as in an electride, count as an atom's unless the density has a maximum there.", "The values leave out spin–orbit coupling."], "structure": {"cell": {"a": 7.229, "c": 2.92}, "sites": [["Ir", "4g", 0.1431, 0.6431, 0], ["Au", "2a", 0, 0, 0], ["Ga", "4h", 0.3453, 0.8453, 0.5]], "relaxed_in": "r²SCAN", "starting_structure": "a calculated one from the Alexandria database"}, "values": {"mean_charges_e": {"Ir": -0.73, "Au": -0.15, "Ga": 0.81}, "mean_basin_volumes_Å3": {"Ir": 18.1, "Au": 18.5, "Ga": 10.8}}, "ground_state": {"method": "r²SCAN", "program": "our DFT code", "energy_above_hull_meV_per_atom": 81, "magnetic_order": "none"}, "run_times": {"this_property": ["Our DFT code, r²SCAN single point with Bader charges (10 atoms, 550 k-points): 28 s on 4 vCPUs (AMD EPYC)."]}}